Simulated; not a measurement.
{"material": "amorphous Si₆₅Ca₂₄Al₁₁ oxynitride with 37% N", "family": "silicate glasses and oxynitrides", "design": {"base": "Si", "second": "Al", "second_percent": 11, "third": "Ca", "third_percent": 24, "fourth": null, "fourth_percent": 0, "nitrogen": 37}, "nominal_atomic_percent": {"Al": 4.51, "Ca": 9.84, "N": 21.83, "O": 37.17, "Si": 26.65}, "method": "One cell of this glass, which learned potentials quenched from the melt and DFT then relaxed. One cell's values scatter about the glass's. Springs kept the hot anions from pairing. So fast a quench leaves more disorder than a real glass has, and the composition may really crystallise or unmix. VASP then calculated the cells in r²SCAN+rVV10 at one k-point, without spin. A learned potential proposes how the ions follow a strain or a field, and directions in which it slides are pinned. That can leave one cell's modulus a fifth too high. The moduli are Voigt's averages, an upper bound. Neighbours are counted within 1.32 times the cation's usual distance to its three nearest anions, and their means are over the cations. The mean bond length averages each kind of bond's median. The formation energy is from the elements' crystals and molecules, with no correction. The electrons' responses are plain r²SCAN's. The spectrum is of independent electrons on a finer mesh, with the empty bands raised by HSE06's shift. Tauc's line is fitted where α is 30,000 to 200,000 per cm, and no gap is given where it ends well below the cells' lowest transitions. The index is at 633 nm, from ε∞ in a finite field, with that spectrum's dispersion.", "check_against_measurements": {"summary": "Against measurements on dense films and bulk glasses of oxides and oxynitrides, this method's mean error, and its root-mean-square error in a change, were: density 1% low and 5% (45 cases); Young's modulus 18% low and 21% (29 cases); index 1% high and 3% (34 cases); dielectric constant κ 3% low and 37% (76 cases); Tauc gap 13% low and 23% (31 cases, and 1 with no value). Over amorphous materials of all sorts, they were 1% high and 2% for 50 bond lengths, and 1% high and 13% for 53 coordination numbers. No formation energy or thermal conductivity was compared.", "properties": {"density": {"bar": "met", "least_change_taken_as_resolved": "12%"}, "Young's modulus": {"bar": "missed, with an error in a change of 21% (23% among films), against a bar of 11% and 64% for predicting no change", "least_change_taken_as_resolved": "26%"}, "refractive index": {"bar": "missed, with an error in a change of 4.1% among films, against a bar of 3.5% and 19% for predicting no change", "least_change_taken_as_resolved": "7%"}, "dielectric constant κ": {"bar": "missed, with an error in a change of 37% (45% among films), against a bar of 15% and 90% for predicting no change", "least_change_taken_as_resolved": "57%"}, "Tauc gap": {"bar": "missed, with an error in a change of 23%, against a bar of 9% and 39% for predicting no change", "least_change_taken_as_resolved": "26%"}, "mean bond length": {"bar": "missed, with an error in a change of 2.7% among films, against a bar of 2% and 22% for predicting no change", "least_change_taken_as_resolved": "4%"}, "mean coordination number": {"bar": "missed, with an error in a change of 13% (15% among films), against a bar of 10% and 69% for predicting no change", "least_change_taken_as_resolved": "17%"}}}, "atoms_in_the_cell": {"Al": 5, "Ca": 10, "N": 21, "O": 36, "Si": 25}, "density_g_per_cm3": 2.815, "youngs_modulus_gpa": 115.746, "mean_coordination": 4.625, "mean_bond_length_angstrom": 1.961, "formation_energy_ev_per_atom": -2.385, "static_dielectric_constant": 8.054, "refractive_index": 1.759, "tauc_gap_ev": 5.113, "bulk_modulus_gpa": 77.038, "shear_modulus_gpa": 46.313, "electronic_dielectric_constant": 3.027, "hse06_gap_between_levels_at_gamma_ev": 4.189, "failures": [], "structure_from_the_learned_potential": {"cubic_cell_side_angstrom": 10.784, "positions_angstrom": {"Al": [[10.115, 0.376, 8.474], [0.779, 8.014, 1.122], [9.206, 1.774, 0.28], [4.907, 3.229, 3.272], [0.405, 0.984, 5.512]], "Ca": [[5.968, 9.147, 4.226], [9.881, 8.543, 4.189], [4.244, 1.501, 9.386], [8.564, 4.959, 10.231], [2.484, 5.315, 1.631], [2.197, 0.832, 2.058], [3.67, 8.978, 10.064], [1.973, 3.408, 4.239], [4.462, 6.193, 7.403], [0.599, 3.185, 8.048]], "N": [[0.245, 1.5, 0.704], [1.962, 5.13, 8.666], [8.384, 5.65, 1.994], [8.297, 6.539, 6.428], [9.575, 2.013, 9.273], [3.865, 4.718, 3.38], [6.247, 10.654, 2.304], [2.379, 2.854, 10.187], [6.459, 5.878, 4.099], [0.65, 7.207, 10.284], [6.187, 4.678, 6.719], [1.936, 1.058, 4.501], [4.38, 3.733, 8.501], [2.264, 9.423, 5.946], [5.442, 7.276, 9.883], [8.526, 0.552, 7.454], [8.9, 0.077, 1.055], [6.338, 4.674, 10.702], [8.318, 4.312, 4.64], [0.793, 0.575, 7.325], [10.495, 9.901, 9.765]], "O": [[3.724, 5.318, 10.635], [10.728, 2.722, 5.208], [5.848, 1.955, 0.47], [3.35, 10.538, 8.354], [4.502, 0.05, 5.292], [10.155, 7.591, 2.033], [8.206, 7.322, 10.726], [5.184, 6.379, 1.702], [1.629, 8.744, 8.36], [4.27, 7.499, 3.709], [4.246, 1.829, 2.431], [9.94, 7.834, 8.053], [0.82, 9.752, 1.422], [2.486, 7.712, 1.638], [5.509, 1.79, 7.146], [2.747, 6.636, 6.139], [10.527, 5.068, 6.128], [1.527, 3.345, 2.028], [8.069, 9.102, 5.805], [8.247, 3.079, 0.768], [7.852, 8.548, 2.277], [4.022, 0.063, 0.546], [9.726, 0.034, 5.008], [5.864, 7.811, 6.275], [0.154, 7.48, 5.942], [8.982, 3.215, 6.989], [10.143, 5.485, 8.529], [6.984, 0.554, 5.226], [7.402, 8.401, 8.377], [1.603, 7.788, 3.997], [3.206, 9.77, 3.351], [6.51, 3.652, 2.5], [5.235, 2.569, 4.791], [0.272, 4.461, 10.767], [7.06, 2.879, 8.653], [6.816, 9.49, 10.717]], "Si": [[9.596, 3.827, 5.617], [7.353, 7.937, 6.824], [8.602, 7.21, 1.576], [9.971, 6.467, 7.011], [5.142, 0.804, 1.493], [1.092, 2.978, 0.477], [4.944, 6.011, 3.299], [0.199, 8.414, 9.126], [6.656, 3.348, 0.807], [7.212, 5.35, 5.63], [1.766, 7.752, 5.694], [10.522, 10.616, 0.541], [5.776, 3.411, 7.69], [7.582, 4.888, 3.19], [3.133, 4.221, 9.459], [2.024, 10.144, 7.529], [5.554, 1.278, 5.621], [8.346, 10.742, 5.922], [2.919, 8.187, 3.134], [5.27, 5.911, 0.109], [2.93, 10.557, 4.834], [8.387, 2.143, 8.081], [7.475, 9.984, 1.383], [6.932, 8.088, 9.898], [0.679, 5.634, 9.565]]}}, "structure_relaxed_by_dft": {"cubic_cell_side_angstrom": 10.754, "positions_angstrom": {"Al": [[10.102, 0.37, 8.461], [0.78, 8.006, 1.126], [9.173, 1.761, 0.28], [4.881, 3.228, 3.254], [0.422, 0.976, 5.499]], "Ca": [[5.965, 9.102, 4.208], [9.86, 8.549, 4.156], [4.211, 1.487, 9.367], [8.55, 4.937, 10.228], [2.427, 5.312, 1.646], [2.173, 0.849, 2.078], [3.684, 8.941, 10.031], [2.024, 3.44, 4.313], [4.421, 6.157, 7.361], [0.612, 3.171, 8.036]], "N": [[0.223, 1.497, 0.73], [1.954, 5.115, 8.643], [8.377, 5.605, 1.96], [8.266, 6.537, 6.406], [9.569, 2.016, 9.253], [3.858, 4.729, 3.347], [6.2, 10.601, 2.307], [2.367, 2.842, 10.18], [6.455, 5.871, 4.074], [0.63, 7.182, 10.268], [6.163, 4.659, 6.694], [1.965, 1.068, 4.514], [4.344, 3.712, 8.466], [2.287, 9.369, 5.92], [5.432, 7.227, 9.813], [8.518, 0.552, 7.439], [8.854, 0.067, 1.062], [6.314, 4.644, 10.66], [8.301, 4.295, 4.628], [0.806, 0.553, 7.309], [10.486, 9.873, 9.766]], "O": [[3.707, 5.286, 10.64], [10.734, 2.716, 5.219], [5.831, 1.922, 0.459], [3.37, 10.492, 8.324], [4.529, 0.026, 5.278], [10.119, 7.572, 2.023], [8.178, 7.302, 10.686], [5.213, 6.402, 1.683], [1.645, 8.703, 8.351], [4.263, 7.499, 3.685], [4.22, 1.835, 2.415], [9.927, 7.827, 8.02], [0.802, 9.733, 1.473], [2.504, 7.712, 1.594], [5.497, 1.775, 7.136], [2.716, 6.547, 6.052], [10.499, 5.067, 6.113], [1.52, 3.331, 2.061], [8.007, 9.102, 5.766], [8.219, 3.06, 0.77], [7.809, 8.507, 2.277], [3.977, 0.057, 0.546], [9.709, 0.035, 4.988], [5.825, 7.772, 6.258], [0.15, 7.469, 5.904], [8.963, 3.212, 6.971], [10.098, 5.471, 8.505], [6.996, 0.63, 5.191], [7.384, 8.42, 8.342], [1.595, 7.78, 3.944], [3.206, 9.768, 3.322], [6.491, 3.629, 2.496], [5.144, 2.576, 4.791], [0.269, 4.444, 10.744], [7.046, 2.872, 8.638], [6.766, 9.459, 10.684]], "Si": [[9.585, 3.813, 5.6], [7.318, 7.928, 6.798], [8.569, 7.179, 1.569], [9.933, 6.458, 6.984], [5.104, 0.79, 1.491], [1.081, 2.966, 0.504], [4.943, 6.016, 3.271], [0.208, 8.39, 9.111], [6.628, 3.322, 0.801], [7.191, 5.343, 5.614], [1.763, 7.713, 5.644], [10.482, 10.586, 0.573], [5.759, 3.399, 7.678], [7.574, 4.867, 3.173], [3.121, 4.207, 9.451], [2.038, 10.095, 7.503], [5.541, 1.287, 5.6], [8.327, 10.736, 5.9], [2.921, 8.188, 3.095], [5.257, 5.89, 0.102], [2.949, 10.523, 4.823], [8.377, 2.142, 8.067], [7.429, 9.948, 1.382], [6.905, 8.064, 9.852], [0.666, 5.624, 9.538]]}}, "run_times": ["melt and quench on the learned potential PET-MAD-S 1.6 (with VASP's single points, to correct its pressure), 6 runs (97 to 105 atoms): 6,339 to 7,183 s each on 4 vCPUs (AMD EPYC).", "r²SCAN+rVV10 relaxation in VASP, 6 runs (97 to 105 atoms): 222 to 862 s each on 16 vCPUs (AMD EPYC).", "r²SCAN response to a field in VASP, 4 runs (97 to 100 atoms): 1,238 to 1,525 s each on 16 vCPUs (AMD EPYC).", "r²SCAN+rVV10 force constants in VASP, 4 runs (97 to 100 atoms): 597 to 693 s each on 16 vCPUs (AMD EPYC).", "r²SCAN+rVV10 elastic constants in VASP, 6 runs (97 to 105 atoms): 433 to 1,374 s each on 16 vCPUs (AMD EPYC, Intel Xeon).", "HSE06 levels in VASP, 4 runs (97 to 100 atoms): 111 to 212 s each on 16 vCPUs (AMD EPYC).", "r²SCAN optical spectrum in VASP, 4 runs (97 to 100 atoms): 515 to 1,056 s each on 16 vCPUs (AMD EPYC, Intel Xeon)."]}